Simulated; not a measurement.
{"formula": "W(PO4)F", "space_group": "C2/c", "property": "surface energy and band edges", "of": {"face": "(1 1 0)", "termination": "half a plane of W, with F at 0.78 Å beneath it as cut"}, "method": {"name": "r²SCAN+U (U = 3 eV on W) on a slab, with HSE06 for the band edges that are marked so", "program": "dft", "known_error": "Magnets with a gap are untested, and on ten faces of other crystals ionisation energies were on average 0.8 eV too low in r²SCAN and 0.4 eV off in HSE06, and up to 1.7 and 1.1 too low. No slab in those tests had a U."}, "notes": ["The slab was started in the crystal's magnetic order, and no other was tried at the face.", "The band edges are the crystal's own, and leave out the face's states in the gap.", "The moments are sizes, for each element's outermost atoms, however deep those lie. Each is within a sphere whose radius is about 0.4 of its atom's shortest bond, so a change in that bond at the face changes the value by that alone.", "The cut leaves half of one plane on each side, and a face that ends in a whole plane can have very different values.", "The cut breaks 5.2 W–O (1.99 to 2.00 Å) and 2.6 W–F (2.06 Å) bonds per nm², for the two new faces together.", "The slab is bare and stoichiometric. A learned potential (PET-OMat) chose its cut and starting positions, from which r²SCAN+U relaxed it, with its middle held. A reconstruction may have been missed.", "The values leave out spin–orbit coupling.", "The remaining notes are on the crystal's structure and ground state.", "The gap in r²SCAN+U may be too narrow, but a U on Mo or W can also open a gap in a crystal that is really a metal.", "The magnetic orders were compared without spin–orbit coupling, which is strong on W, and can change which is lowest.", "r²SCAN+U can choose the wrong magnetic order, or give one to a crystal that really has none."], "caution": "Some of these results are doubtful; see the notes after them.", "structure": {"cell": {"a": 7.1, "b": 7.883, "c": 7.542, "beta": 116.7}, "sites": [["W", "4c", 0.25, 0.25, 0], ["P", "4e", 0, 0.0899, 0.25], ["O", "8f", 0.048, 0.203, 0.1107], ["O", "8f", 0.193, 0.0203, 0.875], ["F", "4e", 0, 0.6566, 0.25]], "relaxed_in": "r²SCAN+U (U = 3 eV on W)", "starting_structure": "a calculated one from the Alexandria database", "slab": {"atoms": 140, "thickness_A": 24.7, "surface_cell": {"a": 7.54, "b": 10.61, "gamma": 72.6}}}, "values": {"surface_energy_J_per_m2": 0.88, "ionisation_energy_eV": 6.9, "electron_affinity_eV": 4.61, "ionisation_energy_hse06_eV": 6.59, "electron_affinity_hse06_eV": 4.56, "gap_at_face_eV": 2.05, "empty_surface_states_below_conduction_bottom_eV": 0.24, "tensile_surface_stress_averaged_over_directions_N_per_m": 0.2, "outer_atoms_move_out_from_slab_middle_A": {"W": -1.08}, "moment_within_spheres_of_topmost_atoms_μB": {"W": 1.02}, "their_moment_within_spheres_in_the_crystal_μB": {"W": 0.96}}, "ground_state": {"method": "r²SCAN+U", "program": "dft", "energy_above_hull_meV_per_atom": 0, "magnetic_order": "antiferromagnetic"}, "notes_on_the_results": {"notes": ["Relaxing moves W atoms by up to 1.8 Å, so the values are of a face that has rearranged, and may no longer end as it was cut.", "In HSE06 the crystal and the slab may have their open shells in different states, so its band edges are less sure.", "In the slab's middle, the orbitals that have a U started from the crystal's own filling. Near its faces they went on from a thinner slab's, which had started from that too. The free atoms were slightly shaken. Some or all of the outer W ions ended in another filling than the crystal's. The outer ions' other fillings weren't searched, and one may lie lower.", "The remaining notes are on the crystal's structure and ground state.", "The crystal's relaxation began in space group P-1 with 14 atoms in the primitive cell, and ended within 0.03 Å of the higher symmetry of space group C2/c.", "In rougher runs, whose k-points may differ, another magnetic order lies only 2.8 meV per W above the one that is given, and has a gap in r²SCAN+U that is about 0.3 eV narrower."]}, "run_times": {"this_property": ["The learned potential PET-OMat, first guess at the structure, which DFT may not use (28 atoms): 10 s on 4 vCPUs (Intel Xeon).", "The learned potential PET-OMat, screening and relaxations of candidate slabs, 4 runs: from 2.8 min (at most 96 atoms, 1 face) to 8.6 min (at most 200 atoms, 4 faces) on 16 vCPUs (Intel Xeon), summing to 24 min.", "r²SCAN+U relaxation in a fixed cell, 10 runs (spin-polarised): from 38 s (28 atoms, 30 k-points, 6 steps) to 9.5 min (84 atoms, 6 k-points, cell with vacuum, 16 steps) on 16 vCPUs, summing to 46 min.", "r²SCAN+U single point, 14 runs (spin-polarised): from 12 s (28 atoms, 30 k-points) to 2.9 min (140 atoms, 6 k-points, cell with vacuum) on 16 vCPUs (AMD EPYC), summing to 15 min.", "r²SCAN+U single point with band energies, 4 runs (spin-polarised): from 10 s (28 atoms, 3×3×3 k-mesh, bands at 1 k-point) to 6.9 min (140 atoms, 6 k-points, bands at 17 k-points, cell with vacuum) on 16 vCPUs (AMD EPYC), summing to 17 min.", "HSE06 single point with band energies, 2 runs (28 atoms, 3×3×3 k-mesh, bands at 2 k-points, spin-polarised): 64 to 67 s each on 16 vCPUs (AMD EPYC).", "PBEsol+U single point, 2 runs (28 atoms, 8 k-points, spin-polarised): 16 s each on 4 vCPUs (AMD EPYC).", "PBEsol+U search for the lowest filling of the orbitals (28 atoms, 8 k-points, spin-polarised, light settings): 1.7 min on 4 vCPUs (AMD EPYC).", "HSE06 single point, 2 runs (84 atoms, 4 k-points, spin-polarised, cell with vacuum): 76 to 80 min each on 32 vCPUs (AMD EPYC).", "HSE06 single point (56 atoms, 4 k-points, spin-polarised, cell with vacuum): 52 min on 16 vCPUs (AMD EPYC).", "Together these used 125 vCPU-hours.", "These runs were for 4 cuts of its faces together."]}}